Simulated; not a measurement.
{"formula": "Co6RhPt", "space_group": "P-6m2", "property": "electric field gradients and quadrupole couplings", "method": {"name": "r²SCAN", "program": "dft", "known_error": "These runs use the DFT code's usual PAW data, as the ground state did."}, "notes": ["The gradients are for atoms at rest. Vzz is the tensor's principal value of largest size. A coupling is the size of eQVzz/h, for the isotope's tabulated quadrupole moment Q (Stone, IAEA, INDC(NDS)-0833, 2021). A site's number counts its element's sites in the structure's order.", "Spin–orbit coupling is left out, which can move the gradients at and beside Pt. In our tests it moved some heavy elements' by next to nothing, and Bi's in Bi₂Se₃ by over half.", "We haven't compared a gradient at Pt with measurement, so the known error doesn't cover it.", "The gradients are those of the magnetic state, whose order, uneven filling of the orbitals or slight distortion can give a site a gradient or an asymmetry that the structure's symmetry forbids. Where it makes a site's atoms differ, the largest is given. An NQR line leaves out the hyperfine field of that order, which would split it.", "The remaining notes are on the crystal's structure and ground state.", "r²SCAN puts the magnetic metals Cr, Fe and Co too low in energy beside many of their compounds, so one that has been made can seem unstable, most of all where that element is among its competing phases.", "The magnetic orders were compared without spin–orbit coupling, which is strong on Rh, and can change which is lowest.", "r²SCAN can give a metal moments that are too large, or that the real one lacks, and can choose the wrong order."], "caution": "Some of these results are doubtful; see the notes after them.", "values": {"sites": {"Co1": {"Vzz_1e21_V_per_m2": 1.24, "asymmetry": 0.2, "isotope": "59Co", "quadrupole_coupling_size_MHz": 12.6, "highest_NQR_line_MHz": 2.68}, "Co2": {"Vzz_1e21_V_per_m2": -0.96, "asymmetry": 0.32, "isotope": "59Co", "quadrupole_coupling_size_MHz": 9.74, "highest_NQR_line_MHz": 2.06}, "Rh": {"Vzz_1e21_V_per_m2": -0.52, "asymmetry": 0.0}, "Pt": {"Vzz_1e21_V_per_m2": 0.58, "asymmetry": 0.0, "Vzz_axis": "along c"}}}, "structure": {"cell": {"a": 5.166, "c": 4.09}, "sites": [["Co", "3j", 0.5085, 0.4915, 0], ["Co", "3k", 0.8261, 0.1739, 0.5], ["Rh", "1a", 0, 0, 0], ["Pt", "1d", "1/3", "2/3", 0.5]], "relaxed_in": "r²SCAN", "starting_structure": "a calculated one from the Alexandria database"}, "ground_state": {"method": "r²SCAN", "program": "dft", "energy_above_hull_meV_per_atom": 17, "magnetic_order": "ferromagnetic"}, "notes_on_the_results": {"notes": ["At Pt, a coarser mesh of k-points changes the gradient by 10%.", "By Löwdin's projections in the DFT code, Pt's d orbitals hold 9.06 electrons, and dxy + dx²−y² − (dxz + dyz)/2 − dz² is −0.01, with z along the axis of Vzz. These counts move charge from anions to cations, so they compare only between sites with like neighbours, and to about 0.03 electron. A positive imbalance makes Vzz more positive, but uneven p orbitals, which aren't counted, often outweigh it.", "The gradient at Pt is what is left of large parts that cancel.", "At Co1, Co2 and Rh, a coarser mesh of k-points may change the gradient by up to a quarter, or by 0.04 × 10²¹ V/m² where it is small."]}, "run_times": {"this_property": ["r²SCAN single point with electric field gradients (8 atoms, 5,120 k-points, spin-polarised): 1.9 min on 16 vCPUs (Intel Xeon).", "r²SCAN single point with electric field gradients on a coarser k-mesh as a check (8 atoms, 2,352 k-points, spin-polarised): 1.7 min on 4 vCPUs (Intel Xeon).", "r²SCAN single point (8 atoms, 1,200 k-points, spin-polarised): 2.1 min on 4 vCPUs (AMD EPYC).", "Together these used 45 vCPU-minutes."]}}